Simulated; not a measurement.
{"formula": "FeW3(PO4)6", "space_group": "P1", "property": "band gap and magnetic moments under pressure", "method": {"name": "r²SCAN+U (U = 2.5 eV on Fe and 3 eV on W), from cells of slightly less and more volume with the shape and atoms relaxed, at 0 K", "program": "dft", "known_error": "In our tests of r²SCAN on nine mostly stiff crystals without moments, the gap's dE/d ln V was on average 1.0 eV from the measured one and its dE/dP 7 meV per GPa, though a soft crystal's error per GPa can be many times that, and those tests say nothing of a magnet's slopes."}, "notes": ["The slopes leave out spin–orbit coupling, which can change them.", "The remaining notes are on the crystal's structure and ground state.", "The gap in r²SCAN+U may be too narrow, but a U on Mo or W can also open a gap in a crystal that is really a metal.", "The magnetic orders were compared without spin–orbit coupling, which is strong on W, and can change which is lowest.", "r²SCAN+U can choose the wrong magnetic order, or give one to a crystal that really has none.", "With a U, an order of the d orbitals can distort a crystal far more than it really does."], "caution": "Some of these results are doubtful; see the notes after them.", "values": {"gap_slope_with_pressure_meV_per_GPa": 0.5, "gap_slope_with_log_volume_eV": -0.03, "least_direct_gap_slope_with_log_volume_eV": -0.06, "log_moment_slope_with_log_volume": 0.09, "hydrostatic_bulk_modulus_GPa": 59.1}, "structure": {"cell": {"a": 8.557, "b": 8.57, "c": 8.818, "alpha": 118.71, "beta": 90.03, "gamma": 119.8}, "sites": [["Fe", "1a", 0, 0, 0], ["W", "1a", 0.2133, 0.4262, 0.6469], ["W", "1a", 0.5029, 0.9986, 0.496], ["W", "1a", 0.7132, 0.4202, 0.1384], ["P", "1a", 0.1127, 0.4914, 0.3124], ["P", "1a", 0.3198, 0.2095, 0.8195], ["P", "1a", 0.3873, 0.2086, 0.3151], ["P", "1a", 0.6088, 0.9307, 0.8274], ["P", "1a", 0.8272, 0.9311, 0.3204], ["P", "1a", 0.8892, 0.4962, 0.8181], ["O", "1a", 0.0803, 0.5217, 0.794], ["O", "1a", 0.1156, 0.3176, 0.1526], ["O", "1a", 0.1399, 0.4982, 0.4872], ["O", "1a", 0.1609, 0.0497, 0.8445], ["O", "1a", 0.2143, 0.0482, 0.153], ["O", "1a", 0.2638, 0.7107, 0.3474], ["O", "1a", 0.291, 0.3699, 0.8145], ["O", "1a", 0.3492, 0.3348, 0.4909], ["O", "1a", 0.3578, 0.0952, 0.6437], ["O", "1a", 0.4499, 0.7147, 0.7941], ["O", "1a", 0.4515, 0.0852, 0.3506], ["O", "1a", 0.508, 0.3572, 0.9822], ["O", "1a", 0.5574, 0.3815, 0.3014], ["O", "1a", 0.5567, 0.9311, 0.6573], ["O", "1a", 0.6004, 0.104, 0.9928], ["O", "1a", 0.6331, 0.8876, 0.343], ["O", "1a", 0.7394, 0.2904, 0.6375], ["O", "1a", 0.7968, 0.9612, 0.8471], ["O", "1a", 0.821, 0.7325, 0.2809], ["O", "1a", 0.8538, 0.9688, 0.1702], ["O", "1a", 0.8623, 0.4552, 0.9699], ["O", "1a", 0.8918, 0.6854, 0.8523], ["O", "1a", 0.9181, 0.4651, 0.276], ["O", "1a", 0.9847, 0.1245, 0.5046]], "relaxed_in": "r²SCAN+U (U = 2.5 eV on Fe and 3 eV on W)", "starting_structure": "a calculated one from the Materials Project"}, "ground_state": {"method": "r²SCAN+U", "program": "dft", "energy_above_hull_meV_per_atom": 3, "band_gap_eV": 1.43, "band_gap_with_spin_orbit_eV": 1.41, "magnetic_order": "ferrimagnetic"}, "notes_on_the_results": {"notes": ["With 2% less and more volume (steps of 0.02 in ln V), and the shape and atoms relaxed, in the same magnetic order, the pressure changes by +1.16 and −1.20 GPa, which is a bulk modulus of 59.1 GPa. Each 1% of volume changes a by 0.23%, b by 0.25% and c by 0.42%, and the angles too.", "The r²SCAN+U gap changes by +4 meV when squeezed and by +3 meV when stretched, so dE/d ln V is −0.03 eV and dE/dP is 0.5 meV per GPa. The two sides differ, so that slope is rough.", "The least direct gap changes by +5 meV when squeezed and by +3 meV when stretched, so its dE/d ln V is −0.06 eV and its dE/dP is 1.1 meV per GPa. The two sides differ, so that slope is rough.", "The integral of the spin density's size, which is 0.24 μB per atom, changes by −0.15% when squeezed and by +0.20% when stretched, so d ln m/d ln V is 0.09. The net moment doesn't change.", "A slope of under 1 eV in the volume is within the method's error, so even its sign is unsure.", "The remaining notes are on the crystal's structure and ground state.", "The crystal's relaxation began in space group R3 with 34 atoms in the primitive cell, and didn't keep that symmetry."]}, "run_times": {"this_property": ["r²SCAN+U relaxation in a fixed cell, 11 runs (68 atoms, 60 k-points, spin-polarised): from 9.7 min (6 steps) to 20 min (8 steps) on 16 vCPUs (AMD EPYC), summing to 2.9 h.", "r²SCAN+U single point, 3 runs (34 atoms, 108 k-points, spin-polarised): 93 s to 1.7 min each on 16 vCPUs (AMD EPYC), summing to 4.8 min.", "r²SCAN+U single point with band energies, 3 runs (34 atoms, 108 k-points, spin-polarised): from 2.0 min to 2.2 min (both of those: bands at 50 k-points) on 16 vCPUs (AMD EPYC), summing to 6.4 min.", "Together these used 49 vCPU-hours."]}}